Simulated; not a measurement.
{"material": "amorphous Si₆₂La₃₈ oxide", "nominal_atomic_percent": {"La": 13.52, "O": 64.41, "Si": 22.06}, "how_its_cells_were_made": "The learned potential PET-MAD-S 1.6 cooled 6 melts of about 103 atoms (starting temperature 3900 to 4200 K) at 86 to 92 K/ps, with its pressure corrected to DFT's, to 45% of their starting temperature, and then to 300 K in a few ps. VASP, in r²SCAN+rVV10 without spin, then relaxed each glass's atoms and volume at 0 K. Springs kept the hot anions from pairing. So fast a quench leaves more disorder than a real glass has, and the composition may really crystallise or unmix.", "cell": "Number 6 of 6. One cell's values scatter about the glass's.", "atoms_in_the_cell": {"La": 14, "O": 67, "Si": 23}, "structure": {"method": "A learned potential's quench, last relaxed in r²SCAN+rVV10 by our DFT code.", "cubic_cell_side_angstrom": 11.354, "positions_angstrom": {"La": [[3.68, 2.77, 4.22], [2.44, 6.35, 1.33], [0.35, 4.5, 4.02], [7.89, 3.82, 4.01], [8.73, 4.48, 7.63], [3.85, 8.55, 7.35], [7.77, 10.97, 9.87], [6.71, 1.26, 1.49], [8.97, 8.24, 2.63], [5.65, 4.87, 9.96], [11.16, 9.62, 6.1], [5.97, 8.38, 4.69], [3.83, 0.71, 9.99], [9.95, 7.6, 10.0]], "O": [[10.18, 7.87, 4.85], [0.99, 10.2, 3.65], [7.84, 6.83, 4.45], [2.82, 0.94, 5.5], [4.71, 6.97, 9.39], [8.9, 6.91, 0.58], [2.12, 8.07, 8.71], [11.14, 9.67, 8.31], [7.78, 9.78, 4.18], [3.65, 9.94, 3.59], [8.46, 1.66, 10.93], [8.79, 7.08, 6.97], [11.01, 3.12, 8.35], [9.26, 11.33, 5.69], [7.66, 10.1, 0.97], [4.56, 5.47, 1.05], [1.04, 4.51, 1.54], [9.64, 5.18, 5.43], [5.31, 10.42, 5.92], [4.47, 9.64, 9.41], [2.08, 9.22, 5.7], [2.31, 2.16, 7.84], [2.8, 5.24, 3.56], [2.26, 7.78, 3.44], [1.36, 3.09, 5.54], [0.33, 0.31, 1.54], [5.61, 1.96, 5.95], [5.95, 8.4, 11.22], [1.22, 6.19, 5.3], [1.0, 4.29, 10.34], [0.36, 0.94, 6.82], [0.28, 0.72, 9.49], [2.87, 0.07, 1.43], [6.48, 8.16, 2.4], [5.62, 3.75, 3.06], [5.14, 10.28, 1.54], [6.53, 3.4, 8.22], [7.14, 5.32, 1.75], [5.93, 3.37, 0.47], [5.85, 0.54, 10.77], [8.67, 2.55, 6.15], [9.6, 5.28, 2.54], [10.99, 8.99, 1.75], [4.18, 3.88, 6.89], [8.86, 4.38, 11.28], [3.91, 7.07, 5.35], [10.76, 2.71, 0.41], [3.24, 8.22, 11.21], [10.01, 10.09, 10.52], [6.23, 7.85, 7.05], [7.76, 1.12, 3.79], [1.88, 2.19, 0.33], [7.5, 6.14, 8.88], [0.84, 7.36, 10.96], [10.7, 5.62, 8.69], [1.81, 2.12, 2.94], [8.06, 8.72, 8.88], [1.4, 9.97, 10.41], [4.73, 1.02, 2.99], [4.66, 0.62, 7.98], [1.88, 4.7, 8.0], [6.62, 4.44, 5.89], [9.89, 10.81, 3.26], [3.83, 3.46, 9.49], [8.56, 2.76, 1.93], [9.46, 1.01, 8.11], [7.18, 0.43, 7.26]], "Si": [[7.48, 7.51, 7.96], [3.07, 3.59, 8.08], [11.24, 10.39, 2.42], [2.61, 6.51, 4.59], [5.58, 0.44, 6.7], [4.64, 8.3, 10.29], [9.15, 2.82, 0.43], [6.33, 9.21, 1.21], [9.14, 6.75, 5.39], [8.57, 11.17, 4.16], [11.34, 10.47, 9.73], [4.07, 11.03, 2.46], [5.78, 3.41, 6.79], [0.82, 3.46, 0.35], [8.69, 5.43, 1.2], [1.74, 1.74, 6.33], [1.69, 1.2, 1.65], [8.57, 1.07, 6.72], [0.49, 4.52, 8.82], [5.72, 4.49, 1.63], [1.86, 8.38, 10.25], [2.26, 9.3, 4.11], [11.02, 1.49, 8.22]]}}, "density": {"method": "The volume that VASP's r²SCAN+rVV10 gave after the learned potential's quench.", "known_error": "It was 4% from the measured density (root mean square) in 45 oxide glasses and dense films.", "g_per_cm3": 4.16}, "thermal_conductivity": {"method": "Calculated by the harmonic theory of Allen and Feldman, in r²SCAN+rVV10 without spin, by our plane-wave PAW DFT code. That relaxed the cell's atoms again at its volume, to 0.003 eV/Å, and found its force constants by perturbation theory, at 500 eV and Γ. They were interpolated to 4×4×4 wavevectors, with the long-ranged forces of the Born charges. A mode's diffusivity sums its couplings to the others by the heat flux, and we gave that sum's delta function a Gaussian's standard deviation of 1.2 meV, which is four spacings of the lower half of the modes. The modes have Bose–Einstein statistics, and the structure is frozen at every temperature. Anharmonicity, the long free paths of sound waves, any electrons' heat and a film's interfaces are left out.", "known_error": "It usually reads low, and it failed its check on films. For about 55 bulk oxide glasses at room temperature, it gave a median 0.8 of the measured value, and 0.65 to 1.1 for eight in ten. About a quarter of those were measured as diffusivities, which we multiplied by our own heat capacities. For 19 oxide and nitride films the median was 0.8 too, but that range was 0.5 to 1.6, and it predicted the changes between one laboratory's films no better than assuming none. In–Zn and In–Ga–Zn oxides read 0.45 to 0.75, and no oxide of Hf or Zr could be checked. Other temperatures are nearly unchecked, and the cold values can be much lower still, as Si₃N₄'s was at 100 K.", "at_300_k_w_per_m_k": 0.61, "along_x_y_and_z_at_300_k_w_per_m_k": [0.711, 0.533, 0.587], "by_temperature_w_per_m_k": {"100 K": 0.345, "150 K": 0.449, "200 K": 0.521, "250 K": 0.572, "300 K": 0.61, "400 K": 0.663, "500 K": 0.697, "600 K": 0.719}}, "dielectric_response": {"method": "Perturbation theory in r²SCAN+rVV10 by our DFT code, on a shifted 2×2×2 mesh, with the ions' part from the harmonic modes at Γ. One soft mode can dominate that part in a cell.", "known_error": "These weren't themselves checked against measurements. In 356 oxide cells both constants were a median 2% above those of a method in VASP, whose static constant erred by about 25% against measured oxides. That one was 1.6 to 1.8 times too high for five of nine films with much La or Zr, and only 0.4 to 0.6 of the four highest measured constants, those of Nb₂O₅, SrTa₂O₆, LaLuO₃ and a bismuth borate.", "electronic_dielectric_constant": 3.03, "static_dielectric_constant": 11.0, "mean_born_charges_e": {"La": 3.99, "O": -1.94, "Si": 3.22}}, "run_times": ["r²SCAN+rVV10 relaxation, perturbation theory with a field and Allen–Feldman sums in our DFT code (104 atoms): 544 s on 16 vCPUs (AMD EPYC)."]}